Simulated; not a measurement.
{"formula": "BaSrMgTeO6", "space_group": "F-43m", "property": "relaxed structure and formation energy", "method": {"name": "r²SCAN", "program": "dft", "known_error": "On oxides and halides in our tests, it missed measured formation enthalpies by 0.07 eV per atom and volumes by 1% on average. Its competing phases and elements may have used any of our builds. Put on one zero, their energies agreed within 0.13 meV per atom in nine of ten, but about one magnetic run in fifty ended in another state."}, "notes": ["A learned potential took the relaxation's first steps, and DFT finished it. No distortion of lower symmetry was looked for, except any that an order of spins or orbitals brings, so the crystal may be unstable against one.", "The values with spin–orbit coupling rest on a further run, with no atom moved. All the others leave it out.", "The hull is built from a list of measured and predicted phases of these elements, in the same method. Most of those were relaxed by a learned potential and then loosely by DFT, which in a few left the potential's cell as it was.", "Our list of phases has no other structure of this formula, so none was compared.", "The relaxed crystal is itself among the listed phases, one from the Materials Project.", "The gap in r²SCAN is typically 20 to 30% too narrow, by our tests."], "values": {"formation_energy_eV_per_atom": -2.524, "energy_above_hull_meV_per_atom": 11, "cohesive_energy_eV_per_atom": 5.01, "band_gap_eV": 3.14, "gap_is_direct": true, "least_direct_gap_eV": 3.14, "density_g_per_cm3": 6.05, "volume_Å3_per_atom": 12.97, "magnetic_order": "none", "formation_energy_with_spin_orbit_eV_per_atom": -2.517, "band_gap_with_spin_orbit_eV": 3.14, "least_direct_gap_with_spin_orbit_eV": 3.14, "dimensions_of_bonding": 3, "is_polar": false, "nearest_neighbours_Å": {"Te–O": 1.93, "Mg–O": 2.09, "Ba–O": 2.84, "Sr–O": 2.84}, "neighbours": {"Ba": "12 O at 2.84 Å [BaO₁₂ cuboctahedron]", "Sr": "12 O at 2.84 Å [SrO₁₂ cuboctahedron]", "Mg": "6 O at 2.09 Å [MgO₆ octahedron]", "Te": "6 O at 1.93 Å [TeO₆ octahedron]", "O": "1 Te at 1.93 Å, 1 Mg at 2.09 Å, 2 Sr at 2.84 Å and 2 Ba at 2.84 Å"}, "shortest_distances_of_other_pairs_Å": {"Ba–Mg": 3.48, "Sr–Mg": 3.48}, "lowest_mixture_of_other_formulas": [{"formula": "Ba2MgTeO6", "space_group": "Fm-3m", "share_of_atoms": 0.5, "formation_energy_eV_per_atom": -2.521, "structure_is_from": "OQMD"}, {"formula": "Sr2MgTeO6", "space_group": "C2/m", "share_of_atoms": 0.5, "formation_energy_eV_per_atom": -2.548, "structure_is_from": "the Materials Project"}], "energy_above_that_mixture_meV_per_atom": 11}, "structure": {"cell": {"a": 8.035}, "sites": [["Ba", "4a", 0, 0, 0], ["Sr", "4b", 0.5, 0.5, 0.5], ["Mg", "4c", 0.25, 0.25, 0.25], ["Te", "4d", 0.75, 0.75, 0.75], ["O", "24g", 0.5102, 0.25, 0.25]], "relaxed_in": "r²SCAN", "before_relaxation": {"source": "a calculated one from the Materials Project", "space_group": "F-43m", "cell": {"a": 8.129}, "sites": [["Ba", "4a", 0, 0, 0], ["Sr", "4b", 0.5, 0.5, 0.5], ["Mg", "4c", 0.25, 0.25, 0.25], ["Te", "4d", 0.75, 0.75, 0.75], ["O", "24g", 0.5098, 0.25, 0.25]]}}, "notes_on_the_results": {"notes": ["Through its 12 O, Ba shares faces with 6 Sr, 4 Mg and 4 Te, and corners with 12 Ba. Through its 12 O, Sr shares faces with 6 Ba, 4 Mg and 4 Te, and corners with 12 Sr. Through its 6 O, Mg shares faces with 4 Ba and 4 Sr, and corners with 6 Te. Through its 6 O, Te shares faces with 4 Ba and 4 Sr, and corners with 6 Mg.", "The formation energy is relative to bcc Ba, fcc Sr (ferromagnetic in r²SCAN, unlike the real metal; the moments lower that metal by about 8 meV per Sr atom), hcp Mg, trigonal Te and O₂ molecules.", "No moments survive from a start with parallel spins.", "The band gap is direct, at Γ."]}, "run_times": {"relaxation_and_ground_state": ["r²SCAN single point, 3 runs (10 atoms): from 6 s (7×7×7 k-mesh) to 7 s (4×4×4 k-mesh) on 4 vCPUs, summing to 20 s.", "r²SCAN relaxation (10 atoms, 4×4×4 k-mesh, 4 steps): 8 s on 4 vCPUs (Intel Xeon 6975P-C).", "r²SCAN single point with band energies, 2 runs (10 atoms, 4×4×4 k-mesh): 8 s (bands at 2 k-points) and 17 s (bands at 32 k-points) on 4 vCPUs (Intel Xeon).", "r²SCAN+SOC single point with band energies (10 atoms, 4×4×4 k-mesh, bands at 6 k-points): 9 s on 4 vCPUs (AMD EPYC 9R45).", "Together these used 4.1 vCPU-minutes."]}}